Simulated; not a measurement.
{"formula": "Ni2FeO4", "space_group": "Fd-3m", "property": "surface energy and work function", "of": {"face": "(1 0 0)", "terminations": ["Ni2O4, with Fe at 1.02 Å beneath it as cut", "Fe, with Ni2O4 at 1.02 Å beneath it as cut"]}, "method": {"name": "r²SCAN on a slab", "program": "dft", "known_error": "In our r²SCAN tests on four faces of Fe and Ni, work functions were 0.25 to 1.0 eV too low, and Fe's mean surface energy matched measurement; other magnets' are untested."}, "notes": ["The slab was started in the crystal's magnetic order, and no other was tried at the face.", "The surface stress is rough: in our test on one face of a metal, it went from 0.8 to 1.9 N/m with the mesh and the thickness.", "The moments are sizes, for each element's outermost atoms, however deep those lie. Each is within a sphere whose radius is about 0.4 of its atom's shortest bond, so a change in that bond at the face changes the value by that alone.", "The cut breaks 11.9 Ni–O (1.98 Å) and 6.0 Fe–O (1.90 Å) bonds per nm², for the two new faces together.", "The slab's two sides differ, so its energy and stress are their means, and any pair of numbers is in the order of the terminations.", "In r²SCAN+U (U = 2.4 eV on Ni and 2.5 eV on Fe) the crystal is a metal. Here it's relaxed and cut without the U, which our slabs keep only for closed shells, or for magnets with a clear gap. The slab's d or f electrons may still have settled in other orbitals than the crystal's, which isn't checked directly.", "The slab's atoms weren't shaken in DFT, so any distortion that orders the orbitals at the face may have been missed. In our tests with a U on six faces whose ions have a choice of orbitals, shaking lowered two surface energies, by 12 and 23%.", "The slab is bare and stoichiometric. A learned potential (PET-OMat) chose its cut and starting positions, from which r²SCAN relaxed it, with its middle held. A reconstruction may have been missed, and no other thickness was tried.", "The remaining notes are on the crystal's structure and ground state.", "Without a U, r²SCAN can turn an insulating oxide or halide with moments into a metal.", "r²SCAN can give a metal moments that are too large, or that the real one lacks, and can choose the wrong order."], "caution": "Some of these results are doubtful; see the notes after them.", "structure": {"origin_choice": 2, "cell": {"a": 8.192}, "sites": [["Ni", "16c", 0, 0, 0], ["Fe", "8b", 0.375, 0.375, 0.375], ["O", "32e", 0.2414, 0.2414, 0.2414]], "relaxed_in": "r²SCAN", "starting_structure": "a calculated one from the Materials Project", "slab": {"atoms": 84, "thickness_A": 12.3, "surface_cell": {"a": 5.79, "b": 11.59, "gamma": 90.0}}}, "values": {"mean_surface_energy_J_per_m2": 1.32, "work_function_eV": [5.77, 4.84], "mean_tensile_surface_stress_averaged_over_directions_N_per_m": 1.2, "outer_atoms_move_out_from_slab_middle_A": [{"O": -0.15, "Ni": -0.17}, {"Fe": -0.86}], "moment_within_spheres_of_topmost_atoms_μB": [{"Ni": 0.77, "Fe": 3.62}, {"Ni": 1.34, "Fe": 3.48}], "their_moment_within_spheres_in_the_crystal_μB": [{"Ni": 1.17, "Fe": 3.55}, {"Ni": 1.17, "Fe": 3.55}]}, "ground_state": {"method": "r²SCAN", "program": "dft", "energy_above_hull_meV_per_atom": 0, "magnetic_order": "ferrimagnetic"}, "notes_on_the_results": {"notes": ["Relaxing forms new Fe–O bonds of 2.07 Å in place of severed ones.", "It moves Fe atoms by up to 1.2 Å, so the values are of a face that has rearranged, and may no longer end as it was cut.", "Another cut of this face gives 1.38 J/m²."]}, "run_times": {"this_property": ["The learned potential PET-OMat, first guess at the structure, which DFT may not use (14 atoms): 8 s on 4 vCPUs (AMD EPYC).", "The learned potential PET-OMat, screening and relaxations of candidate slabs, 4 runs: from 88 s (at most 96 atoms, 1 face) to 3.6 min (at most 128 atoms, 2 faces) on 16 vCPUs, summing to 10 min.", "r²SCAN relaxation in a fixed cell, 6 runs (spin-polarised, cell with vacuum): from 68 s (42 atoms, 49 k-points, 7 steps) to 6.0 min (84 atoms, 28 k-points, 7 steps) on 16 vCPUs, summing to 23 min.", "r²SCAN single point, 11 runs (spin-polarised): from 48 s (14 atoms, 1,400 k-points) to 5.5 min (84 atoms, 60 k-points, cell with vacuum) on 16 vCPUs (AMD EPYC), summing to 31 min.", "Together these used 17 vCPU-hours.", "These runs were for 6 cuts of its faces together."]}}